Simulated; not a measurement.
{"formula": "CdCr2O4", "space_group": "Fd-3m", "property": "infrared spectrum", "method": {"name": "r²SCAN+U (U = 1 eV on Cr), from the harmonic vibrations at Γ and the Born charges, with those charges from Berry phases, and with the electronic permittivity in HSE06", "program": "dft", "known_error": "In our tests of r²SCAN on 200 measured infrared and Raman lines of 41 crystals, half of the frequencies were within 1.6% and nine in ten within 7%, soft ones worst, but no intensity was compared with a measurement; none of those tests was on a magnet."}, "notes": ["In our tests HSE06's electronic permittivity was 5% below the measured one in MnO, and 7 to 25% below PBEsol+U's in four oxides.", "By symmetry, the optical modes are A1g + Eg + 3T2g, seen in Raman spectra alone; 4T1u, seen in infrared spectra alone; and 2A2u + 2Eu + T1g + 2T2u, seen in neither.", "The lines are at their harmonic, transverse frequencies. Stability away from Γ wasn't calculated. Intensities are areas, averaged over directions and for a mole of the formula as it's written. A relative one has the largest as 100, and is null where symmetry forbids the line. Only the main shares of the kinetic energy are given.", "The remaining notes are on the crystal's structure and ground state.", "In our tests on oxides, the gap in r²SCAN with a U missed measured ones by 0.5 eV on average, and was about as often too wide as too narrow.", "r²SCAN+U can choose the wrong magnetic order, or give one to a crystal that really has none."], "values": {"infrared_active_lines": 4, "strongest_line_cm-1": 456, "its_intensity_km_per_mol": 3169, "total_intensity_km_per_mol": 4717, "highest_polar_longitudinal_frequency_cm-1": 689, "lines": [{"frequency_cm-1": 132, "symmetry": "T2g", "relative_intensity": null, "raman_active": true, "kinetic_energy": "Cd 97%"}, {"frequency_cm-1": 154, "symmetry": "T1u", "relative_intensity": 3, "raman_active": false, "kinetic_energy": "Cd 53%, Cr 31%, O 16%"}, {"frequency_cm-1": 200, "symmetry": "T2u", "relative_intensity": null, "raman_active": false, "kinetic_energy": "Cr 75%, O 25%"}, {"frequency_cm-1": 316, "symmetry": "Eu", "relative_intensity": null, "raman_active": false, "kinetic_energy": "Cr 100%"}, {"frequency_cm-1": 372, "symmetry": "T1u", "relative_intensity": 18, "raman_active": false, "kinetic_energy": "Cr 86%"}, {"frequency_cm-1": 399, "symmetry": "T1g", "relative_intensity": null, "raman_active": false, "kinetic_energy": "O 100%", "motion": "stretches Cr–O"}, {"frequency_cm-1": 419, "symmetry": "T2u", "relative_intensity": null, "raman_active": false, "kinetic_energy": "O 75%, Cr 25%", "motion": "stretches Cr–O"}, {"frequency_cm-1": 443, "symmetry": "Eg", "relative_intensity": null, "raman_active": true, "kinetic_energy": "O 100%", "motion": "stretches Cr–O"}, {"frequency_cm-1": 456, "symmetry": "T1u", "relative_intensity": 100, "raman_active": false, "kinetic_energy": "O 67%, Cr 32%", "motion": "stretches Cr–O"}, {"frequency_cm-1": 463, "symmetry": "Eu", "relative_intensity": null, "raman_active": false, "kinetic_energy": "O 100%", "motion": "stretches Cr–O"}, {"frequency_cm-1": 472, "symmetry": "A2u", "relative_intensity": null, "raman_active": false, "kinetic_energy": "Cr 99%"}, {"frequency_cm-1": 490, "symmetry": "T2g", "relative_intensity": null, "raman_active": true, "kinetic_energy": "O 98%"}, {"frequency_cm-1": 594, "symmetry": "T2g", "relative_intensity": null, "raman_active": true, "kinetic_energy": "O 99%"}, {"frequency_cm-1": 597, "symmetry": "T1u", "relative_intensity": 28, "raman_active": false, "kinetic_energy": "O 85%", "motion": "stretches Cr–O and Cd–O"}, {"frequency_cm-1": 665, "symmetry": "A2u", "relative_intensity": null, "raman_active": false, "kinetic_energy": "O 99%", "motion": "stretches Cd–O and Cr–O"}, {"frequency_cm-1": 692, "symmetry": "A1g", "relative_intensity": null, "raman_active": true, "kinetic_energy": "O 100%", "motion": "stretches Cd–O and Cr–O"}]}, "structure": {"origin_choice": 2, "cell": {"a": 8.625}, "sites": [["Cd", "8a", 0.125, 0.125, 0.125], ["Cr", "16d", 0.5, 0.5, 0.5], ["O", "32e", 0.2685, 0.2685, 0.2685]], "relaxed_in": "r²SCAN+U (U = 1 eV on Cr)", "starting_structure": "a measured one from the Crystallography Open Database"}, "measured": ["The measured highest Raman-active phonon that isn't an LO mode is 647 cm⁻¹, at 290 K, by Raman scattering, on a single crystal (Kant et al., Physical Review B, 2009).", "A measured frequency includes anharmonicity, which a harmonic one leaves out, and a mode that the measurement doesn't see can lie higher."], "ground_state": {"method": "r²SCAN+U", "program": "dft", "energy_above_hull_meV_per_atom": 0, "magnetic_order": "ferromagnetic"}, "notes_on_the_results": {"notes": ["Only a few kinds of bond are examined in naming a mode's motion, so it may also stretch others. The measured lines, matched by symmetry and order, are from Kant et al. (arXiv:0906.3639) and from Kant et al. (arXiv:0906.3639; at 300 K).", "The Born charges, as means over directions and each element's atoms, are 2.38 for Cd, 3.10 for Cr and −2.15 for O. A line's dipole needn't follow from the mean Born charges, since their principal values run from 2.37 to 4.56 for Cr. A flat surface's strongest phonon polariton, at which the permittivity is −1, lies at 665 cm⁻¹, and most of its motion is that of lines of higher frequency than the one at 456 cm⁻¹."]}, "run_times": {"this_property": ["r²SCAN+U finite-difference Γ-point phonons with their ground state (14 atoms, 5×5×5 k-mesh, spin-polarised): 87 s on 16 vCPUs (Intel Xeon).", "r²SCAN+U single point with Berry-phase polarisation, 5 runs (14 atoms, 5×5×5 k-mesh, spin-polarised): 17 to 62 s each on 4 vCPUs (Intel Xeon), summing to 3.7 min.", "HSE06 single point (14 atoms, 3×3×3 k-mesh, spin-polarised): 23 s on 16 vCPUs (Intel Xeon).", "HSE06 DFPT permittivity and Born charges with their ground state (14 atoms, 3×3×3 k-mesh, further k-points of its own for the field's response, spin-polarised): 3.1 min on 16 vCPUs (Intel Xeon).", "Together these used 94 vCPU-minutes."]}}